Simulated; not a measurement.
{"formula": "BaCa2MgSi2O8", "space_group": "P-3", "property": "infrared spectrum", "method": {"name": "r²SCAN, from the harmonic vibrations at Γ and the Born charges", "program": "dft", "known_error": "In our tests of r²SCAN on 200 measured infrared and Raman lines of 41 crystals, half of the frequencies were within 1.6% and nine in ten within 7%, soft ones worst, but no intensity was compared with a measurement."}, "notes": ["By symmetry, the optical modes are 6Ag + 6Eg, seen in Raman spectra alone; and 7Au + 7Eu, seen in infrared spectra alone.", "The lines are at their harmonic, transverse frequencies. Stability away from Γ wasn't calculated. Only some are described one by one, mostly the strongest. Intensities are areas, averaged over directions and for a mole of the formula as it's written. A relative one has the largest as 100, and is null where symmetry forbids the line. Brackets give the direction of the field that is absorbed. Only the main shares of the kinetic energy are given. A line with no motion named may still stretch bonds.", "The remaining notes are on the crystal's structure and ground state.", "The gap in r²SCAN is typically 20 to 30% too narrow, by our tests."], "caution": "The crystal's structure or ground state is in some doubt; see the notes after the results.", "structure": {"cell": {"a": 5.426, "c": 6.8}, "sites": [["Ba", "1a", 0, 0, 0], ["Ca", "2d", "1/3", "2/3", 0.3407], ["Mg", "1b", 0, 0, 0.5], ["Si", "2d", "1/3", "2/3", 0.7727], ["O", "2d", "1/3", "2/3", 0.0084], ["O", "6g", 0.1163, 0.3544, 0.6752]], "relaxed_in": "r²SCAN", "starting_structure": "a measured one from the Crystallography Open Database"}, "values": {"infrared_active_lines": 14, "strongest_line_cm-1": 882, "its_intensity_km_per_mol": 2742, "total_intensity_km_per_mol": 9262, "highest_polar_longitudinal_frequency_cm-1": 1078, "lines": [{"frequency_cm-1": 89, "symmetry": "Eu (⊥ c)", "relative_intensity": 8, "raman_active": false, "kinetic_energy": "Ba 60%, O 27%"}, {"frequency_cm-1": 215, "symmetry": "Eu (⊥ c)", "relative_intensity": 52, "raman_active": false, "kinetic_energy": "Ca 64%, O 29%"}, {"frequency_cm-1": 238, "symmetry": "Au (∥ c)", "relative_intensity": 27, "raman_active": false, "kinetic_energy": "Ca 55%, O 30%"}, {"frequency_cm-1": 335, "symmetry": "Eu (⊥ c)", "relative_intensity": 19, "raman_active": false, "kinetic_energy": "Mg 53%, O 41%"}, {"frequency_cm-1": 373, "symmetry": "Au (∥ c)", "relative_intensity": 25, "raman_active": false, "kinetic_energy": "Mg 82%", "motion": "stretches Mg–O"}, {"frequency_cm-1": 384, "symmetry": "Eu (⊥ c)", "relative_intensity": 12, "raman_active": false, "kinetic_energy": "O 69%, Mg 29%", "motion": "bends SiO₄ groups"}, {"frequency_cm-1": 514, "symmetry": "Eu (⊥ c)", "relative_intensity": 20, "raman_active": false, "kinetic_energy": "O 61%, Si 34%", "motion": "bends SiO₄ groups"}, {"frequency_cm-1": 882, "symmetry": "Eu (⊥ c)", "relative_intensity": 100, "raman_active": false, "kinetic_energy": "O 61%, Si 39%", "motion": "stretches Si–O antisymmetrically"}, {"frequency_cm-1": 996, "symmetry": "Au (∥ c)", "relative_intensity": 56, "raman_active": false, "kinetic_energy": "O 59%, Si 41%", "motion": "stretches Si–O antisymmetrically"}, {"frequency_cm-1": 1005, "symmetry": "Ag", "relative_intensity": null, "raman_active": true, "kinetic_energy": "O 53%, Si 47%", "motion": "stretches Si–O antisymmetrically"}], "all_absorbing_lines_cm-1": [89, 161, 189, 215, 238, 260, 335, 373, 384, 512, 514, 866, 882, 996], "their_relative_intensities": [8, 2, 2, 52, 27, 2, 19, 25, 12, 7, 20, 3, 100, 56]}, "ground_state": {"method": "r²SCAN", "program": "dft", "energy_above_hull_meV_per_atom": 0, "magnetic_order": "none"}, "notes_on_the_results": {"notes": ["The Born charges, as means over directions and each element's atoms, are 2.70 for Ba, 2.49 for Ca, 2.22 for Mg, 2.91 for Si and −1.96 for O.", "The remaining notes are on the crystal's structure and ground state.", "Learned potentials relaxed some other structures of this formula and put them higher, and DFT didn't calculate them, so one may still be lower."]}, "run_times": {"this_property": ["r²SCAN DFPT Γ-point phonons, permittivity and Born charges with their ground state (14 atoms, 72 k-points): 80 s on 16 vCPUs (AMD EPYC)."]}}